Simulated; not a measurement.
{"formula": "GaTeSe2", "space_group": "P1", "property": "electric field gradients and quadrupole couplings", "method": {"name": "r²SCAN+rVV10", "program": "dft", "known_error": "In our tests on 74 crystals, 83 quadrupole couplings of various elements lay typically 10% from the measured ones, and within 25% four times in five, though small ones can be far off."}, "notes": ["The gradients are for atoms at rest. Vzz is the tensor's principal value of largest size. A coupling is the size of eQVzz/h, for the isotope's tabulated quadrupole moment Q (Stone, IAEA, INDC(NDS)-0833, 2021). A site's number counts its element's sites in the structure's order.", "Spin–orbit coupling is left out, which can move the gradients at and beside Te. In our tests it moved some heavy elements' by next to nothing, and Bi's in Bi₂Se₃ by over half.", "The remaining notes are on the crystal's structure and ground state.", "Without spin–orbit coupling, a narrow gap in r²SCAN+rVV10 of a compound of Sb, Te, Hg or Tl can be too wide as well as too narrow."], "caution": "Some of these results are doubtful; see the notes after them.", "structure": {"cell": {"a": 3.855, "b": 7.701, "c": 8.038, "alpha": 94.08, "beta": 78.79, "gamma": 79.92}, "sites": [["Ga", "1a", 0, 0, 0], ["Ga", "1a", 0.2667, 0.3454, 0.2683], ["Te", "1a", 0.0488, 0.2722, 0.8054], ["Te", "1a", 0.9521, 0.7776, 0.7528], ["Se", "1a", 0.362, 0.4738, 0.9991], ["Se", "1a", 0.41, 0.0185, 0.1947], ["Se", "1a", 0.668, 0.4418, 0.4308], ["Se", "1a", 0.7078, 0.0531, 0.6178]], "relaxed_in": "r²SCAN+rVV10", "starting_structure": "a calculated one from the Alexandria database"}, "values": {"sites": {"Ga1": {"Vzz_1e21_V_per_m2": -5.91, "asymmetry": 0.73, "Vzz_axis": "at 31° to its shortest bond (to Se)", "isotope": "69Ga", "quadrupole_coupling_size_MHz": 24.4, "highest_NQR_line_MHz": 13.3}, "Ga2": {"Vzz_1e21_V_per_m2": 3.97, "asymmetry": 0.98, "isotope": "69Ga", "quadrupole_coupling_size_MHz": 16.4, "highest_NQR_line_MHz": 9.42}, "Te1": {"Vzz_1e21_V_per_m2": -64.8, "asymmetry": 0.21}, "Te2": {"Vzz_1e21_V_per_m2": -73.4, "asymmetry": 0.9}, "Se1": {"Vzz_1e21_V_per_m2": 11.6, "asymmetry": 0.9}, "Se2": {"Vzz_1e21_V_per_m2": -11.9, "asymmetry": 0.97}, "Se3": {"Vzz_1e21_V_per_m2": -25.3, "asymmetry": 0.65}, "Se4": {"Vzz_1e21_V_per_m2": 29.2, "asymmetry": 0.4}}}, "ground_state": {"method": "r²SCAN+rVV10", "program": "dft", "energy_above_hull_meV_per_atom": 104, "magnetic_order": "none"}, "notes_on_the_results": {"notes": ["By Löwdin's projections, Ga1's p orbital along the axis of Vzz holds 0.64 electrons, and the two across it 0.56 each on average; Ga2's p orbital along the axis of Vzz holds 0.56 electrons, and the two across it 0.59 each on average. These counts move charge from anions to cations, so they compare only between sites with like neighbours, and to about 0.03 electron. In our tests an imbalance of under 0.2 electron followed the gradient poorly.", "Where the asymmetry is near 1, Vzz's sign and axis say little.", "The remaining notes are on the crystal's structure and ground state.", "The crystal's relaxation moved far from the starting structure."]}, "run_times": {"this_property": ["r²SCAN+rVV10 single point with electric field gradients (8 atoms, 176 k-points): 28 s on 16 vCPUs (Intel Xeon).", "r²SCAN+rVV10 single point (8 atoms, 176 k-points): 28 s on 16 vCPUs (Intel Xeon).", "Together these used 15 vCPU-minutes."]}}